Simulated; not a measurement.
{"formula": "Hf2Pd8P", "space_group": "Immm", "property": "orbital make-up of the electronic states", "method": {"name": "r²SCAN, with Löwdin's projections of the states", "program": "our DFT code", "known_error": "In our tests on 61 crystals, our DFT code and VASP agreed within 0.05 eV on a centre and 1 point on a share nine times in ten, but another choice of orbitals often changes a share by 10 to 60% of itself, and typically moves a centre by 0.1 eV, or by 0.3 for an early metal's d and 0.7 for a metal's p."}, "notes": ["Our DFT code projects the states on free atoms' orbitals, made orthogonal by Löwdin's method, and our own script averages over energy, so counts and shares are approximate.", "A shell's centre is the mean energy of the middle 80% of its filled states, over all its element's atoms, and its marks are the means around their 10% and 90% points. Its count includes its share of the bonds, so a formally empty shell has one too.", "Energies are from the Fermi level, and states are counted down to −12 eV, or −17 for Hf 5d and P 3p. A shell may have gaps between its marks, so its centre is a mean and needn't be a level. Weight in a distant band can pull a mark far out, and the centre too.", "Densities of states are of both spins, and are converged to about 5%, except beside narrow peaks and in dips. Those at the Fermi level are averaged over about 0.1 eV, so beside a steep edge they take in its tail.", "The rest of the states lies in shells that aren't named, such as most elements' outer s, or in no orbital, as between the atoms. Most metals' empty p shells aren't projected on, so their neighbours' counts and shares take in part of that weight.", "These states are calculated without spin–orbit coupling, which would split Hf 5d."], "structure": {"cell": {"a": 4.597, "b": 5.633, "c": 13.456}, "sites": [["Hf", "4i", 0, 0, 0.188], ["Pd", "4g", 0, 0.255, 0], ["Pd", "4j", 0.5, 0, 0.3084], ["Pd", "8l", 0, 0.2565, 0.3708], ["P", "2c", 0.5, 0.5, 0]], "relaxed_in": "r²SCAN", "starting_structure": "a calculated one from the Alexandria database"}, "values": {"filled_shells": {"Hf 5d": {"electrons_per_atom": 2.7, "centre_eV": -3.28, "lower_mark_eV": -5.4, "upper_mark_eV": -0.7}, "Pd 4d": {"electrons_per_atom": 9.2, "centre_eV": -3.52, "lower_mark_eV": -5.4, "upper_mark_eV": -1.7}, "P 3p": {"electrons_per_atom": 3.5, "centre_eV": -5.26, "lower_mark_eV": -7.1, "upper_mark_eV": -1.1}}, "states_at_the_fermi_level_per_eV_per_atom": 0.25, "mean_states_per_eV_per_atom_in_ranges_from_the_fermi_level": {"−1.5 to 0 eV": 0.47, "−0.3 to 0 eV": 0.26, "0 to 0.3 eV": 0.24, "0 to 1.5 eV": 0.41}, "shares_at_the_fermi_level_percent": {"Pd 4d": 33, "Hf 5d": 23, "P 3p": 7, "the rest": 37}, "states_at_the_fermi_level_per_eV_per_atom_of_its_element": {"Hf 5d": 0.3, "Pd 4d": 0.11, "P 3p": 0.19}}, "ground_state": {"method": "r²SCAN", "program": "our DFT code", "energy_above_hull_meV_per_atom": 63, "magnetic_order": "none"}, "notes_on_the_results": {"notes": ["Within 1.5 eV of the Fermi level the density of states, per eV and atom and averaged over about 0.1 eV, is highest (1.27) at the lower end of that range. Within 1.5 eV of the Fermi level it is lowest (0.24) at +0.10 eV."]}, "run_times": {"this_property": ["Our DFT code, r²SCAN single point with density of states (11 atoms, 8×8×8 k-mesh, 15×15×15 k-mesh for the density of states): 64 s on 16 vCPUs (Intel Xeon)."]}}